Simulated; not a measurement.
{"formula": "ScPd3Ga3", "space_group": "R-3", "property": "Bader charges", "method": {"name": "r²SCAN, with Bader's analysis of the density", "program": "our DFT code", "known_error": "In our tests on over 100 crystals, our DFT code's and VASP's mean charges of an element differed by 0.01 e in the median, and by about 0.3 e at most, in perchlorates, where our DFT code's match a calculation with all the electrons."}, "notes": ["A Bader charge is not an oxidation state: in a salt it's usually smaller, and in an alloy it also counts how the atoms share the space.", "Our own script averages the atoms' charges, and gives any maximum of the density on a bond between two like atoms of a non-metal or metalloid to those atoms.", "Electrons between the atoms, as in an electride, count as an atom's unless the density has a maximum there."], "values": {"mean_charges_e": {"Sc": 1.61, "Pd": -0.81, "Ga": 0.27}, "mean_basin_volumes_Å3": {"Sc": 10.8, "Pd": 19.5, "Ga": 15.4}}, "structure": {"cell": {"a": 6.769, "c": 17.444}, "sites": [["Sc", "6c", 0, 0, 0.1618], ["Pd", "18f", 0.0079, 0.253, 0.5661], ["Ga", "18f", 0.0187, 0.4092, 0.3791]], "relaxed_in": "r²SCAN", "starting_structure": "a calculated one from the Alexandria database"}, "ground_state": {"method": "r²SCAN", "program": "our DFT code", "energy_above_hull_meV_per_atom": 97, "magnetic_order": "none"}, "run_times": {"this_property": ["Our DFT code, r²SCAN single point with Bader charges (14 atoms, 432 k-points): 10 s on 16 vCPUs (AMD EPYC)."]}}